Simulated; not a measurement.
{"formula": "Ag3(NO3)2(N3)", "space_group": "Cmc2_1", "property": "barrier to an ion's migration", "of": {"ion": "Ag", "charge": 1, "mechanism": "vacancy", "path": "the easiest"}, "method": {"name": "HSE06 in a supercell, on paths from nudged elastic bands in the learned potential PET-MAD", "program": "The DFT code, with UPET 0.3.1 and ASE 3.30 for the paths", "known_error": "In our tests on 21 barriers of charged defects in insulators, nearly all of them vacancies, HSE06 missed the measured one by 0.16 eV on average and was too low in 17, where r²SCAN missed by 0.13 eV."}, "notes": ["The barrier is the least energy, above the lowest form of one isolated vacancy, at which the hops that were found join into an endless path. The energy to make the vacancy, its binding to other defects, and zero-point motion are left out.", "The supercell has 84 atoms and repeats every 9.3 Å, with the crystal's lattice held. The vacancy is made by removing Ag⁺, against a uniform background charge, so no polaron goes with it. The lattice is r²SCAN's, and HSE06's own could give another barrier. The potential has no notion of charge, so its own energies may be those of another charge.", "The potential's own figures and the size corrections come from structures that the learned potential PET-MAD relaxed and DFT didn't. The potential was trained on r²SCAN, and has no notion of charge.", "Each energy has its own size correction, for the strain between the defect and its periodic copies, which the potential finds in a cell of 252 atoms.", "HSE06 samples the supercell's whole zone with one special k-point.", "An element's sites are numbered in the order in which the structure lists them.", "The search follows a limited number of forms and hops, and can miss a lower path.", "Fixed settings of the search for hops, unless a run says otherwise: BFGS relaxes the defect's forms to 0.015 eV/Å or for 150 steps, whichever comes first. Each hop is first relaxed halfway along, in up to 5 of the roomiest ways past the atoms in between. Only hops that may bear on a barrier, and a few more, get a band, by one of those ways. Another way gets one only if its middle lies below that band's top, so a lower way can be missed. A band starts with 5 to 9 images between its ends, and has springs of 1 eV/Å² and the improved tangent. FIRE moves it to 0.3 eV/Å or for 25 steps, and then, with its top image climbing and looser limits for the others, to 0.04 eV/Å or for 80 steps. A band that passes a resting place is split there. A top image that hasn't settled is then moved on its own, by BFGS. A hop is given up if its ends relax to other places, if over 0.12 eV/Å is left on its top image, or if an atom jumps over 2.2 Å between images. In a larger cell BFGS relaxes each form and saddle to 0.01 eV/Å or for 110 steps, with a saddle kept from moving along its unstable mode, or along its band if none is found. It counts as lost there if its fastest atom's distance to one of its 4 nearest neighbours changes by over 0.3 Å. Any band still running 120 minutes into the search is stopped, and so is any relaxation at 180 minutes.", "Fixed settings of the denser bands in PET-MAD: up to 12 hops that still have no saddle, and may decide the easiest path or the barrier that was asked for, get such bands from two starts, and keep the lower. Those have 7 to 35 images between their ends, whatever number the run has set, and springs of 5 eV/Å². FIRE moves them whole for up to 250 steps, and only then do their top images climb, by BFGS. They are given up 220 minutes into the search, and in this potential the search's other two limits on time are 180 minutes longer than usual.", "Fixed settings of DFT's correction of a hop: it takes up to 10 quasi-Newton steps, which start from the potential's force constants and move no atom over 0.2 Å. They end once the next is predicted to change the energy by under 0.02 eV, or 0.06 after the last that is allowed, and that change is added. A saddle whose first forces reach 0.15 eV/Å (rms) is also tested by a step off it, if any step is left. HSE06 takes its own such steps after the semilocal functional's, from that one's geometry and force constants wherever it has settled the cell.", "The remaining notes are on the crystal's structure and ground state.", "r²SCAN makes azides too stable beside N₂. So an azide can seem stable though the real one would release energy by giving off N₂.", "r²SCAN puts Cu's and Ag's filled d levels too high, so such a compound's gap is typically 0.8 to 1.5 eV too narrow, and can close."], "values": {"barrier_eV": 0.29, "path_crosses_the_crystal": "along b", "hops_calculated_in_DFT": [{"between": "Ag1 and Ag2", "length_Å": 3.42, "saddle_above_the_lowest_form_eV": 0.14}, {"between": "Ag1 and Ag2", "length_Å": 3.56, "saddle_above_the_lowest_form_eV": 0.29}, {"between": "Ag2 and Ag2", "length_Å": 4.17, "direction": "along ⟨120⟩", "saddle_above_the_lowest_form_eV": 0.5}], "energy_above_the_lowest_form_eV": {"Ag1": 0.0, "Ag2": 0.01}, "neighbours_of_the_moving_ion": {"at_the_limiting_saddle": "2 N at 2.17 to 2.51 Å and 2 O at 2.33 to 2.62 Å", "nearest_other_atom_there": "N at 2.79 Å", "nearest_N_there_had_they_not_moved": "1.81 to 2.66 Å", "nearest_N_when_it_is_on_its_lattice_site": "2 at 2.38 to 2.46 Å"}, "size_correction_in_the_barrier_eV": -0.01, "by_the_learned_potential_alone": {"barrier_eV": 0.37, "energies_along_the_limiting_hop_without_size_correction_eV": [0.0, 0.06, 0.16, 0.29, 0.38, 0.31, 0.2, 0.1, 0.03], "limiting_hop_bows_by_Å": 0.4}}, "structure": {"cell": {"a": 13.205, "b": 5.857, "c": 9.278}, "sites": [["Ag", "4a", 0, 0.0774, 0], ["Ag", "8b", 0.1374, 0.4087, 0.4387], ["N", "4a", 0, 0.2939, 0.5876], ["N", "4a", 0, 0.3234, 0.713], ["N", "4a", 0, 0.3585, 0.8378], ["N", "8b", 0.1979, 0.1288, 0.1697], ["O", "8b", 0.1122, 0.1676, 0.2238], ["O", "8b", 0.2016, 0.0614, 0.0399], ["O", "8b", 0.2235, 0.3416, 0.7399]], "relaxed_in": "r²SCAN", "starting_structure": "a measured one from the Crystallography Open Database"}, "ground_state": {"method": "r²SCAN", "program": "dft", "energy_above_hull_meV_per_atom": 168, "magnetic_order": "none"}, "notes_on_the_results": {"notes": ["As the potential relaxes it, without DFT, the vacancy is lowest at Ag1. It is 0.01 eV higher at Ag2.", "For comparison, r²SCAN by the DFT code puts the limiting saddle 0.33 eV above the same form of the vacancy, with the same correction for the cell's size, where HSE06 has 0.29.", "On the vacancy as r²SCAN had relaxed it, HSE06 found forces of 0.83 eV/Å (rms), and took 2 steps, which moved atoms by up to 0.10 Å. On the saddle as r²SCAN had relaxed it, HSE06 found forces of 0.83 eV/Å (rms), and took 2 steps, which moved atoms by up to 0.12 Å.", "Of 14 candidate hops, the potential has a finished band for 9. With no correction for the cell's size, it has the limiting hop's top at 0.38 eV. The lowest hops that this calculation left to the potential are one from Ag1 to Ag2, of 4.82 Å, with its top at 0.45 eV; one from Ag2 to Ag2, of 3.63 Å along a, at 0.45 eV; one from Ag1 to Ag2, of 4.86 Å, at 0.73 eV. Those with no finished band include one from Ag1 to Ag1, of 4.73 Å in the bc plane, whose roughly relaxed middle lies at 1.14 eV.", "HSE06's barrier was sought only for the easiest path. In the semilocal functional, the easiest path takes 0.35 eV, and joining hops into one network in all three directions takes 0.85 eV without a size correction, by a calculation that rests partly on structures which only the potential relaxed.", "In the supercell the potential has 0.38 eV for the saddle that limits its own easiest path, and on the same structures, with no atom moved, a second potential, PET-OMat, has 0.35 eV."]}, "run_times": {"this_property": ["HSE06 single point, 19 runs: from 15 s (28 atoms, 12 k-points) to 1.7 min (83 atoms, 1 k-point, charged cell) on 16 vCPUs, summing to 16 min.", "r²SCAN single point, 12 runs: from 8 s (28 atoms, 12 k-points) to 25 s (83 atoms, 1 k-point, charged cell) on 4 vCPUs (AMD EPYC), summing to 3.4 min.", "The learned potential PET-MAD, relaxations and nudged elastic bands for a vacancy's hops, then single points of the smaller cell in PET-OMat (83 atoms, at least 9 paths, minima and saddles relaxed again with 251 atoms): 48 min on 16 vCPUs (AMD EPYC).", "The learned potential PET-MAD, finite-difference Hessian to precondition DFT's steps, 5 runs (83 atoms): 53 to 63 s each on 4 vCPUs (Intel Xeon), summing to 4.9 min.", "Together these used 18 vCPU-hours."]}}